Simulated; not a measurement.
{"formula": "V2IrGe", "space_group": "P2_1/m", "property": "electric field gradients and quadrupole couplings", "method": {"name": "r²SCAN", "program": "dft", "known_error": "These runs use the DFT code's usual PAW data, as the ground state did."}, "notes": ["The gradients are for atoms at rest. Vzz is the tensor's principal value of largest size. A coupling is the size of eQVzz/h, for the isotope's tabulated quadrupole moment Q (Stone, IAEA, INDC(NDS)-0833, 2021). A site's number counts its element's sites in the structure's order.", "Spin–orbit coupling is left out, which can move the gradients at and beside Ir. In our tests it moved some heavy elements' by next to nothing, and Bi's in Bi₂Se₃ by over half.", "The gradients are those of the magnetic state, whose order, uneven filling of the orbitals or slight distortion can give a site a gradient or an asymmetry that the structure's symmetry forbids. Where it makes a site's atoms differ, the largest is given. An NQR line leaves out the hyperfine field of that order, which would split it.", "The remaining notes are on the crystal's structure and ground state.", "r²SCAN can give a metal moments that are too large, or that the real one lacks, and can choose the wrong order."], "caution": "Some of these results are doubtful; see the notes after them.", "structure": {"cell": {"a": 5.249, "b": 4.325, "c": 5.33, "beta": 114.23}, "sites": [["V", "2e", 0.1265, 0.25, 0.3417], ["V", "2e", 0.6274, 0.25, 0.3566], ["Ir", "2e", 0.1724, 0.25, 0.8403], ["Ge", "2e", 0.6708, 0.25, 0.8528]], "relaxed_in": "r²SCAN", "starting_structure": "a calculated one from the Alexandria database"}, "values": {"sites": {"V1": {"Vzz_1e21_V_per_m2": -2.55, "asymmetry": 0.65, "isotope": "51V", "quadrupole_coupling_size_MHz": 3.21, "highest_NQR_line_MHz": 0.656}, "V2": {"Vzz_1e21_V_per_m2": -2.27, "asymmetry": 0.38, "isotope": "51V", "quadrupole_coupling_size_MHz": 2.85, "highest_NQR_line_MHz": 0.601}, "Ir": {"Vzz_1e21_V_per_m2": -11.9, "asymmetry": 0.04, "Vzz_axis": "at 29° to its shortest bond (to V)", "isotope": "191Ir", "quadrupole_coupling_size_MHz": 234, "highest_NQR_line_MHz": 117}, "Ge": {"Vzz_1e21_V_per_m2": 3.33, "asymmetry": 0.27, "isotope": "73Ge", "quadrupole_coupling_size_MHz": 15.8, "highest_NQR_line_MHz": 2.62}}}, "ground_state": {"method": "r²SCAN", "program": "dft", "energy_above_hull_meV_per_atom": 117, "magnetic_order": "antiferromagnetic", "kind_of_order_is_decided_in_this_method": false}, "notes_on_the_results": {"notes": ["By Löwdin's projections in the DFT code, Ir's d orbitals hold 8.04 electrons, and dxy + dx²−y² − (dxz + dyz)/2 − dz² is 0.00, with z along the axis of Vzz. These counts move charge from anions to cations, so they compare only between sites with like neighbours, and to about 0.03 electron. A positive imbalance makes Vzz more positive, but uneven p orbitals, which aren't counted, often outweigh it.", "The gradient at Ir is less sure than the known error says.", "At V1, V2 and Ge, a coarser mesh of k-points may change the gradient by up to a quarter, or by 0.04 × 10²¹ V/m² where it is small.", "The remaining notes are on the crystal's structure and ground state.", "The magnetic order is undecided, since the lowest states are too close to rank with confidence."]}, "run_times": {"this_property": ["r²SCAN single point with electric field gradients (16 atoms, 864 k-points, spin-polarised): 3.4 min on 16 vCPUs (Intel Xeon).", "r²SCAN single point with electric field gradients on a coarser k-mesh as a check (16 atoms, 432 k-points, spin-polarised): 43 s on 16 vCPUs (Intel Xeon).", "r²SCAN single point (16 atoms, 384 k-points, spin-polarised): 88 s on 16 vCPUs (Intel Xeon).", "Together these used 89 vCPU-minutes."]}}